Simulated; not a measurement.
{"step": "Ti(CH3)Cl3* + SiCl3* → Ti(CH3)Cl2* + SiCl4*", "face": "C54-TiSi₂(111)", "about": "Part of a network of reactions for the thermal atomic layer deposition of TiSi2 on itself. The slab was cut from the crystal at rev-vdW-DF2's lattice (a = 4.805, b = 8.267, c = 8.541 Å), and is 6.9 Å thick, with its lowest 42% of atoms held and Si outermost. In rev-vdW-DF2 it had the lowest surface energy of 26 endings of 9 low-index faces that aren't polar, each in its smallest cell, at chemical potentials midway between those of the film's equilibria with its two neighbouring solids. In rev-vdW-DF2's tests of this slab with Cl, CO and an adatom, a finer k-mesh than the energies' moved an energy of adsorption by up to 0.01 eV (1.1%), a wider cell (where the site was the same) by 0.006 eV (0.5%), and more held layers by 0.04 eV (3.5%), where the percentages are of those energies' mean size. The film is taken to be this form of the crystal, though it may grow in another, or be amorphous.", "method": "Plane-wave PAW DFT in our DFT code. rev-vdW-DF2 made the structures and vibrations, from starts that learned potentials proposed, and r²SCAN+rVV10, optB88-vdW and RPBE are single points on those structures. optB88-vdW is close kin to rev-vdW-DF2, so their agreement shows little, and RPBE has no dispersion, so it binds large fragments too weakly. A star marks what is adsorbed. Each fragment is alone in its cell on a clean face, where a film that grows is crowded and rough. Energies are electronic, with no zero-point energy unless they say so. The slab is Ti24Si48, with its lowest 30 atoms held, in a cell of 1.36 nm² by 22.5 Å, with a dipole correction. Its k-mesh is 2×2 shifted for structures and 3×3 for energies, which are extrapolated from a Gaussian smearing of 0.2 eV. Each energy had a search for lower electronic states. rev-vdW-DF2's also tested for a magnet, and the other methods have spin only where it found one. Wavenumbers are with the slab held still, so by the reduced mass the stretch of a bond to one of its atoms is too low, by up to about half where that atom is much the lighter. Reactants and products are each at their lowest found, and apart, from runs that aren't among those timed here. For a metal complex that any cycle doses, a whole silane, H2, O2, O3 and N2O, that is only among the forms in which it lands from the gas. Atoms count as bonded within 1.22 times the sum of their covalent radii plus 0.1 Å, and hollows of different stacking aren't told apart.", "search": "The learned potential PET-MAD began 36 scans and 80 guesses with the bonds half made, and refined the lowest, which it also tried at 24 other places. Another learned potential climbed from 32 copies of the lowest tops. DFT tried 3 of the lowest paths, and a lower one may exist. Moves between sites and conformers are taken to be faster than the step. One calculator jumped between all these structures, which is the likely cause of any warning on its trajectory's energy.", "known_errors": ["Against 15 barriers of small molecules on Ru, Rh, Ir and NiAl, derived from measurements (three are those of functionals that match molecular beams, one of them RPBE), the mean absolute error was 0.41 eV (46% of the mean size) in rev-vdW-DF2, 0.50 (55%) in r²SCAN+rVV10, 0.35 (39%) in optB88-vdW and 0.16 (18%) in RPBE. On average rev-vdW-DF2 put the 7 from the gas 0.56 eV (77%) too low, the 5 splittings on the surface 0.29 eV (31%) too low and the 3 recombinations 0.28 eV (22%) too high. In rev-vdW-DF2, 29 differences between them of over 0.2 eV (0.87 on average) were 58% off, and 86% had the right sign. So rev-vdW-DF2 missed our pass mark (0.2 eV and 25%, with differences under 50% off and 85% right in sign). RPBE met it. Trends between faces are barely tested. No measured case had a halogen, a precursor or a large ligand, or was on Mo or a silicide.", "In all 26 whole reactions that were checked against tabulated enthalpies (of metal halides, carbonyls and RuO₄), all four methods put the way from the gaseous precursor to the film too far uphill, by a mean 1.6 to 1.9 eV a molecule (47% to 57% of the mean size). Their spread doesn't show this error, and how it's shared among the steps is unknown.", "A random 162 steps were searched again on PET-MAD alone, about three times as hard and from another seed. In rev-vdW-DF2 its top was over 0.1 eV lower (about 14% of a typical barrier) in 24, and that much higher in 11. Only 10 of the lower ones were converged saddles that lead to the products, and those were at most 0.5 eV lower.", "As a test of the program alone, VASP made r²SCAN+rVV10 single points on the same structures for 1099 steps of smaller fragments without spin. Its barriers differed from our DFT code's by a mean 0.004 eV (0.6% of their mean size), and by at most 0.03."], "outcome": "On the lowest proposed path DFT couldn't converge this step's saddle, so the barrier is only an estimate, which may be too high or too low. The top is no stationary point: DFT relaxed it with its reacting coordinates held where PET-MAD's path was highest, and with springs on any other bond within the adsorbate that was about to part. ", "reaction_energy_eV": {"rev-vdW-DF2": 0.97, "r²SCAN+rVV10": 0.88, "optB88-vdW": 1.01, "RPBE": 0.74, "range": "0.27 eV, 30% of their mean size (0.13 eV without RPBE)", "signs": "agree"}, "in_rev-vdW-DF2": {"apart": {"Ti(CH3)Cl3*": "Ti to 3 Si and 1 Ti; C to 1 Si; Cl to 1 Si", "SiCl3*": "Si to 1 Si and 1 Ti", "Ti(CH3)Cl2*": "Ti to 4 Si and 2 Ti; C to 1 Si; Cl to 1 Ti", "SiCl4*": "no bond to the slab"}, "at_the_top": {"bonds_to_the_slab_Å": {"Ti1–Si(s)": [2.69, 2.72, 2.73, 2.73], "Ti1–Ti(s)": [2.79], "C2–Si(s)": [1.99], "Cl6–Ti(s)": [2.68], "Cl8–Si(s)": [2.26], "Si10–Si(s)": [2.38], "Cl11–Ti(s)": [2.61]}, "own_bonds_Å": {"Ti1–C2": 2.54, "Ti1–Cl7": 2.29, "Ti1–Cl8": 2.62, "Cl6–Si10": 2.5, "Cl9–Si10": 2.08, "Si10–Cl11": 2.39, "Si10–Cl12": 2.07}, "bader_charge_e": -1.46, "bader_charges_e": {"Ti1": 1.39, "C2": -0.7, "Cl6": -0.64, "Cl7": -0.56, "Cl8": -0.68, "Cl9": -0.72, "Si10": 1.71, "Cl11": -0.66, "Cl12": -0.71}, "work_function_eV": {"clean": 4.68, "with_it": 5.37}, "d_band_centre_of_the_bonded_atoms_when_clean_eV": 1.1, "moment_of_the_cell_μB": 0.37, "largest_move_of_a_slab_atom_Å": 0.48, "wavenumbers_cm-1": "45i 31 51 57 68 71 82 92 102 103 130 146 148 152 154 158 173 190 205 229 245 246 256 287 357 452 496 537 692 744 1269 1341 1403 2829 2956 3018"}}, "notes": ["SiCl4* is taken as it lands from the gas, with no full bond from its Si to the slab. A form with one may be much lower, and may be the one in which it lands on another face.", "Another path has a saddle in rev-vdW-DF2, at +0.57 eV from this top."], "run_times": ["a search for a fragment's poses with the learned potential PET-MAD (80 atoms): 758 s on 16 vCPUs (AMD EPYC).", "a search for a step's saddles with the learned potential PET-MAD (84 atoms): 3,465 s on 16 vCPUs (AMD EPYC).", "rev-vdW-DF2 search for a saddle and its ends in our DFT code, with the learned potential PET-MAD choosing the steps, 2 runs (84 atoms): 952 to 1,603 s each on 16 vCPUs (AMD EPYC).", "rev-vdW-DF2 relaxation of a slab in our DFT code (72 atoms): 25 s on 16 vCPUs (AMD EPYC).", "rev-vdW-DF2 single point on a slab in our DFT code, with a search for lower electronic states, 3 runs (72 to 84 atoms): 15 to 444 s each on 16 vCPUs (AMD EPYC).", "r²SCAN+rVV10 single point on a slab in our DFT code, with a search for lower electronic states, 2 runs (72 to 84 atoms): 68 to 438 s each on 16 vCPUs (AMD EPYC).", "optB88-vdW single point on a slab in our DFT code, with a search for lower electronic states, 2 runs (72 to 84 atoms): 23 to 414 s each on 16 vCPUs (AMD EPYC).", "RPBE single point on a slab in our DFT code, with a search for lower electronic states, 2 runs (72 to 84 atoms): 31 to 189 s each on 16 vCPUs (AMD EPYC).", "searches for saddles and their ends with a learned potential, and not DFT (84 atoms): 9 s on one shared H100.", "rev-vdW-DF2 force constants of an adsorbate by finite differences in our DFT code, 2 runs (84 atoms): 737 to 1,101 s each on 16 vCPUs (AMD EPYC)."]}